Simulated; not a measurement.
{"fragment": "CH3CH2C(O)CHCCHCHCH", "formula": "C8H9O", "face": "Ru(0001)", "about": "Part of a network of reactions for the thermal atomic layer deposition of Ru on itself. The slab was cut from the crystal at rev-vdW-DF2's lattice (a = 2.711, c = 4.276 Å), and is 6.4 Å thick, with its lowest 50% of atoms held. In rev-vdW-DF2's tests of this slab with Cl, CO and an adatom, a finer k-mesh than the energies' moved an energy of adsorption by up to 0.01 eV (0.5%), a wider cell (where the site was the same) by 0.01 eV (0.6%), and more held layers by 0.07 eV (3.3%), where the percentages are of those energies' mean size.", "method": "Plane-wave PAW DFT. rev-vdW-DF2 made the structures and vibrations, from starts that learned potentials proposed, and r²SCAN+rVV10, optB88-vdW and RPBE are single points on those structures. optB88-vdW is close kin to rev-vdW-DF2, so their agreement shows little, and RPBE has no dispersion, so it binds large fragments too weakly. A star marks what is adsorbed. Each fragment is alone in its cell on a clean face, where a film that grows is crowded and rough. Energies are electronic, with no zero-point energy unless they say so. The slab is Ru64, with its lowest 32 atoms held, in a cell of 1.02 nm² by 25 Å, with a dipole correction. Its k-mesh is 2×2 shifted for structures and 3×3 shifted for energies, which are extrapolated from a Gaussian smearing of 0.2 eV. Each energy had a search for lower electronic states. rev-vdW-DF2's also tested for a magnet, and the other methods have spin only where it found one. Free molecules and solids were relaxed in rev-vdW-DF2 too, in cells and meshes of their own, and each method has one cutoff for them and the slab. Atoms count as bonded within 1.22 times the sum of their covalent radii plus 0.1 Å, and hollows of different stacking aren't told apart. Wavenumbers are with the slab held still, so by the reduced mass the stretch of a bond to one of its atoms is too low, by up to about half where that atom is much the lighter.", "search": "The learned potential PET-MAD relaxed 112 starts, which were made by docking it at random sites. It then tried 96 changes to the lowest. Another learned potential relaxed 144 more starts. DFT relaxed 5 of the proposed structures.", "known_errors": ["Against 9 binding energies of H, O and small molecules on Ru, Rh and Ir, derived from measurements, the mean absolute error was 0.33 eV (29% of the mean size) in rev-vdW-DF2, 0.49 (43%) in r²SCAN+rVV10, 0.33 (29%) in optB88-vdW and 0.29 (25%) in RPBE. In rev-vdW-DF2, all of them were too strong. RPBE's error is mostly that of NH₃ and two alkanes, which it binds too weakly or not at all. In rev-vdW-DF2, 7 differences between them of over 0.2 eV (0.61 on average) were 25% off, and 100% had the right sign. So rev-vdW-DF2 missed our pass mark (0.2 eV and 25%, with differences under 50% off and 85% right in sign). Trends between faces are barely tested. No measured case had a halogen, a precursor or a large ligand, or was on Mo or a compound.", "A random 75 early fragments were searched again, about three times as hard and from another seed. In rev-vdW-DF2 that found a state over 0.1 eV lower (3% of a mean formation energy) in 6 of them, by at most 0.8 eV. The larger ones among them had had about 50 to 65 starts on PET-MAD, where later ones have 112."], "first_starts_that_became_something_else_on_PET-MAD": {"cyclo[CCH(C(CH2CH3)(O))CHCHCH]*": 2, "CH3CH2C(O)CCCHCHCH2*": 1, "CH3CH2C(O)CHCCHCCH* + H*": 1}, "formation_energy_eV": {"reaction": "8 CH4(g) + H2O(g) → CH3CH2C(O)CHCCHCHCH* + 12.5 H2(g)", "rev-vdW-DF2": 5.89, "r²SCAN+rVV10": 6.55, "optB88-vdW": 6.05, "RPBE": 9.27, "range": "3.38 eV, 49% of their mean size (0.66 eV without RPBE)", "signs": "agree"}, "in_rev-vdW-DF2": {"bonded": "C to 3 Ru (×2); H to 1 Ru; C to 1 Ru (×3); O to 1 Ru", "bonds_to_the_slab_Å": {"C1–Ru(s)": [2.07, 2.13, 2.16], "H2–Ru(s)": [2.0], "C3–Ru(s)": [2.24], "C5–Ru(s)": [2.24], "C7–Ru(s)": [2.07, 2.32, 2.33], "C8–Ru(s)": [2.19], "O11–Ru(s)": [2.06]}, "own_bonds_Å": {"C1–H2": 1.15, "C1–C3": 1.45, "C3–C5": 1.46, "C5–C7": 1.45, "C7–C8": 1.45, "C8–C10": 1.43, "C10–O11": 1.3, "C10–C12": 1.51, "C12–H14": 1.14, "C12–C15": 1.53}, "bader_charge_e": -1.15, "bader_charges_e": {"C1": -0.42, "C3": -0.08, "C5": -0.1, "C7": -0.27, "C8": -0.13, "C10": 0.69, "O11": -1.08, "C12": 0.02, "C15": 0.04}, "work_function_eV": {"clean": 5.3, "with_it": 4.22}, "d_band_centre_of_the_bonded_atoms_when_clean_eV": -1.46, "largest_move_of_a_slab_atom_Å": 0.16, "wavenumbers_cm-1": "57 67 103 116 179 196 215 254 313 331 371 394 400 427 466 486 507 558 628 646 700 740 772 810 842 843 962 981 1006 1023 1051 1083 1121 1140 1166 1230 1274 1307 1318 1341 1356 1374 1382 1437 1446 2430 2445 2948 2978 3009 3014 3014 3028 3044", "poses_and_their_eV_above_it_on_the_structures_mesh": [["C to 3 Ru (×2); H to 1 Ru; C to 1 Ru (×3); O to 1 Ru", 0.0], ["C to 3 Ru (×2); C to 1 Ru (×3); O to 1 Ru", 0.04], ["C to 3 Ru (×2); H to 1 Ru; C to 1 Ru (×3); O to 1 Ru", 0.06], ["C to 3 Ru (×2); H to 1 Ru; C to 1 Ru (×3); O to 1 Ru", 0.08], ["C to 3 Ru (×2); C to 1 Ru (×4); O to 1 Ru", 0.34]], "structure_Å": "C1 0.00 0.00 1.45; H2 0.93 -0.47 1.95; C3 -0.58 1.13 2.14; H4 -0.03 1.72 2.88; C5 -2.04 1.11 2.16; H6 -2.58 1.68 2.92; C7 -2.57 -0.14 1.64; C8 -3.75 -0.78 2.19; H9 -4.45 -0.18 2.79; C10 -3.89 -2.21 2.30; O11 -2.93 -3.05 2.07; C12 -5.16 -2.78 2.87; H13 -5.83 -1.98 3.21; H14 -5.76 -3.31 2.05; C15 -4.92 -3.85 3.93; H16 -5.87 -4.28 4.27; H17 -4.29 -4.65 3.53; H18 -4.40 -3.42 4.81; Ru(s) -1.35 -0.88 0.15; Ru(s) 1.40 -0.82 0.03; Ru(s) 0.01 1.58 0.03; Ru(s) -2.70 1.57 0.07; Ru(s) -4.10 -0.82 0.03; Ru(s) -2.70 -3.18 0.02"}, "run_times": ["a search for a fragment's poses with the learned potential PET-MAD (82 atoms): 807 s on 16 vCPUs (AMD EPYC).", "relaxations with a learned potential, and not DFT (82 atoms): 30 s on one shared H100.", "rev-vdW-DF2 relaxation of a slab, 6 runs (64 to 82 atoms): 29 to 409 s each on 16 vCPUs (AMD EPYC).", "rev-vdW-DF2 single point on a slab, with a search for lower electronic states, 3 runs (64 to 82 atoms): 18 to 319 s each on 16 vCPUs (AMD EPYC).", "r²SCAN+rVV10 single point on a slab, with a search for lower electronic states, 2 runs (64 to 82 atoms): 115 to 162 s each on 16 vCPUs (AMD EPYC).", "optB88-vdW single point on a slab, with a search for lower electronic states, 2 runs (64 to 82 atoms): 35 to 48 s each on 16 vCPUs (AMD EPYC).", "RPBE single point on a slab, with a search for lower electronic states, 2 runs (64 to 82 atoms): 31 to 45 s each on 16 vCPUs (AMD EPYC).", "rev-vdW-DF2 force constants of an adsorbate by finite differences in the DFT code, 3 runs (82 atoms): 583 to 683 s each on 16 vCPUs (AMD EPYC)."]}